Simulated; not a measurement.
{"formula": "Ti2Ge3Si", "space_group": "C222_1", "property": "thermal expansion", "method": {"name": "the quasi-harmonic approximation to first order (Grüneisen's relation), by finite displacements in r²SCAN", "program": "The DFT code for the forces and stresses, with our own scripts for the phonons and their sums", "known_error": "In our test of r²SCAN on 24 metals, mostly elements, the mean coefficient near 300 K was typically 10% from the measured one, and nine in ten were within 27%, while along an axis r²SCAN and PBEsol differed by up to 7 × 10⁻⁶/K in seven metals, and by 17 in a layered one."}, "notes": ["The phonons are frozen waves at one special wavevector, in a supercell of 24 atoms, with the crystal pulled and pushed by up to 0.8%.", "The modes and the stiffness are kept as at 0 K, so above 300 K a real crystal's coefficient usually rises further than these do.", "The full quasi-harmonic approximation, which lets the crystal soften as it swells, is no surer than the first order. Here the full approximation takes each frequency as a straight line in the strain. In our test on seven cubic crystals, a fifth to a third of its rise over the first-order value came from that simplification.", "In our test, a finer set of wavevectors typically moved the Grüneisen parameter of a group of modes by under 0.1, but by up to 0.4, and its mean frequency by up to 6%.", "The listed modes are at the volume of 0 K, and their Grüneisen parameters are for pressure from all sides. A single mode's is less sure than a group's, above all at a low frequency.", "In a metal the axes are much less sure than their mean.", "Left out are defects, melting and other changes of phase, and any anharmonicity beyond the modes' shift with strain.", "A mean coefficient is over the directions, and at one temperature unless a range is named. The bulk moduli are Reuss's bound. Those at 0 and 300 K are the static lattice's at those temperatures' volumes, so they have only the softening that comes from swelling. The modes are grouped by frequency, and their Grüneisen parameters are weighted by heat capacity. Those, the thermal pressures and any compliances are at the volume of 0 K with zero-point motion, and the mean coefficient is the thermal pressure over three times the modulus there.", "Wavevectors q are in the reciprocal axes of the conventional cell."], "caution": "Some of these results are doubtful; see the notes after them.", "structure": {"cell": {"a": 4.967, "b": 8.526, "c": 8.701}, "sites": [["Ti", "4a", 0.2468, 0, 0], ["Ti", "4b", 0, 0.2484, 0.25], ["Ge", "4b", 0, 0.5824, 0.25], ["Ge", "8c", 0.2443, 0.1661, 0.5032], ["Si", "4b", 0, 0.9156, 0.25]], "relaxed_in": "r²SCAN", "starting_structure": "an ordered model of a disordered alloy, made by putting other elements into a structure from the Materials Project or the Crystallography Open Database and relaxing it with the learned potential PET-OMat"}, "values": {"mean_linear_expansion_at_300_K_1e-6_per_K": 11.8, "expansion_by_axis_at_300_K_1e-6_per_K": {"a": 11.7, "b": 13.6, "c": 9.9}, "thermal_pressure_by_axis_at_300_K_MPa_per_K": {"a": 4.1, "b": 4.1, "c": 4.9}, "compliances_at_0_K_per_TPa": {"S11": 4.42, "S22": 3.98, "S33": 3.32, "S12": -0.21, "S13": -1.16, "S23": -0.4}, "mean_linear_expansion_by_temperature_1e-6_per_K": {"100 K": 6.7, "200 K": 10.6, "300 K": 11.8, "400 K": 12.2, "500 K": 12.5, "700 K": 12.7, "1000 K": 12.8, "1300 K": null}, "mean_linear_expansion_from_300_to_1000_K_1e-6_per_K": 12.5, "fully_quasi_harmonic_expansion_at_300_K_1e-6_per_K": 12.5, "mean_gruneisen_parameter_at_300_K": 1.74, "mean_frequency_by_third_of_the_modes_cm-1": {"lowest": 129, "middle": 206, "highest": 289}, "gruneisen_parameter_by_third_of_the_modes": {"lowest": 1.9, "middle": 1.7, "highest": 1.7}, "part_of_mean_expansion_by_third_of_the_modes_1e-6_per_K": {"lowest": 4.4, "middle": 3.7, "highest": 3.6}, "thermal_pressure_at_300_K_MPa_per_K": 4.3, "zero_point_swelling_percent_of_volume": 0.56, "volume_at_300_K_Å3_per_atom": 15.55, "density_at_300_K_g_per_cm3": 6.08, "static_bulk_modulus_GPa": 125, "bulk_modulus_at_0_K_GPa": 122, "bulk_modulus_at_300_K_GPa": 119, "heat_capacity_at_constant_pressure_at_300_K_J_per_K_mol_atoms": 23.5, "specific_heat_at_300_K_J_per_g_K": 0.412, "electrons_part_of_heat_capacity_J_per_K_mol_atoms": 0.2, "calculated_wavevectors": [{"at": "q = (1/2, 1/2, 1/2)", "modes_as_cm-1_and_gruneisen_parameter": [[97, 2.1], [97, 2.1], [123, 1.9], [123, 1.9], [127, 2.0], [127, 2.0], [136, 1.9], [136, 1.9], [141, 1.7], [141, 1.7], [152, 1.6], [152, 1.6], [166, 1.5], [166, 1.5], [182, 1.54], [182, 1.54], [193, 1.6], [193, 1.6], [213, 1.57], [213, 1.57], [232, 1.83], [232, 1.83], [251, 1.93], [251, 1.93], [258, 2.09], [258, 2.09], [264, 1.73], [264, 1.73], [271, 1.73], [271, 1.73], [287, 1.63], [287, 1.63], [308, 1.56], [308, 1.56], [348, 1.48], [348, 1.48]]}]}, "ground_state": {"method": "r²SCAN", "program": "dft", "energy_above_hull_meV_per_atom": 77, "magnetic_order": "none"}, "notes_on_the_results": {"notes": ["The wavevectors were chosen by the learned potentials PET-OMAD and PET-MAD, which give 12.0 and 17.0 × 10⁻⁶/K for the mean coefficient, on structures that the potentials relaxed and DFT didn't. In our tests such a set typically missed a denser one's mean coefficient by 1%, and one time in ten by 4%, and an axis by three times as much.", "By 1300 K its length along an axis has changed by over 1.7%, beyond which this first-order theory isn't trusted. At face value, and if the crystal stays solid, its mean coefficient is 12.9 × 10⁻⁶/K at 1300 K, which isn't counted as a result.", "No mode at these wavevectors has a negative Grüneisen parameter.", "In DFT the crystal has no imaginary mode at the wavevectors that were calculated for these numbers, near the volume that zero-point motion gives it. The electrons are smeared by 0.25 eV, which can hide an instability that comes from states near the Fermi level. The crystal is stable throughout the zone in the learned potentials PET-OMAD, PET-MAD and PET-OMat, on structures that the potentials relaxed and DFT didn't.", "A separate calculation of its harmonic spectrum, by frozen waves, found no imaginary mode at its own wavevectors."]}, "run_times": {"this_property": ["The learned potential PET-OMAD, relaxation, and quasi-harmonic phonons in supercells (12-atom unit cell): 1.7 min on 4 vCPUs (AMD EPYC).", "The learned potential PET-MAD, relaxation, and quasi-harmonic phonons in supercells (12-atom unit cell): 2.8 min on 4 vCPUs (AMD EPYC).", "The learned potential PET-OMat, relaxation, and quasi-harmonic phonons in supercells (12-atom unit cell): 1.7 min on 4 vCPUs (AMD EPYC).", "r²SCAN single point, 10 runs (12 atoms, 375 k-points): 38 to 81 s each on 4 vCPUs (AMD EPYC), summing to 9.2 min.", "r²SCAN single point, 128 runs: from 30 s (12 atoms, 375 k-points) to 78 s (24 atoms, 96 k-points) on 16 vCPUs (AMD EPYC), summing to 1.8 h.", "Together these used 29 vCPU-hours."]}}